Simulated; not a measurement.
{"defect": "interstitial Zn", "place": "7.1 Å into the amorphous InGaZn₄O₇ from interface 2, amorphous InGaZn₄O₇ over amorphous HfO₂", "stack": "amorphous HfO₂ on amorphous InGaZn₄O₇", "series": ["interstitial Zn in a stack of amorphous HfO₂ on amorphous InGaZn₄O₇, by its depth at interface 2, amorphous InGaZn₄O₇ over amorphous HfO₂"], "model": "The clean cell has 263 atoms and is 11.0 × 11.0 Å in the plane. It repeats 14 Å of amorphous InGaZn₄O₇ and 12 Å of amorphous HfO₂, with no vacuum. The periodic stack has 14 Å of amorphous InGaZn₄O₇ and 12 Å of amorphous HfO₂, with two abrupt interfaces and no hydrogen. Both glasses were melted and quenched together, with walls to keep their cations from mixing, on the learned potential NEP89, and then annealed on the learned potential PET-MAD, while a restraint kept the layers from polarising along the normal. This one was chosen from 10 that r²SCAN relaxed, by their energies, gaps, built-in fields and odd coordinations. r²SCAN aged it by keeping whichever of 560 local disturbances lowered it, and relaxed its atoms and its period at a fixed area. It is one model of many possible local structures.", "method": "Plane-wave PAW DFT in our DFT code, with waves that fade out about a cutoff of 510 eV and end at 561, the one k-point (¼, ¼, ¼) and 0.01 eV of Gaussian smearing. The meta-GGA r²SCAN and the screened hybrid HSE06 each relaxed all the atoms, at a fixed lattice. The learned potential PET-MAD, which knows no charge, relaxed 74 starts near this site and proposed 23 forms. Rough neutral single points, and then the relaxed states' orbitals, suggested which charges could be stable with the Fermi level between about -0.3 and 2.7 eV on HSE06's scale below. No charge past ±4 was tried, nor past ±2 in a cell that differs from the clean one only by an O atom or an added H. r²SCAN relaxed the likeliest forms, and some that were built by rule, with the charge +2, +1 or 0. In each charge that it held, it also relaxed any new form among the lowest two that another learned potential found from those forms and 32 or more distortions. That search had two rounds, whose starts and forms are counted together, repeats included. The second had more and other distortions, and handed up to twice as many forms to r²SCAN. HSE06 relaxed the lowest of them and further starts, with the charge +2 or +1. Each charge's lowest state was then solved again, in every functional, with a free spin and a search for lower electronic states. A charge counts only if it stays at the defect. Its periodic images are removed by this study's own solution of Komsa and Pasquarello's model, with a Gaussian charge and a fitted dipole between layers of calculated permittivity, lined up at the far atoms. As a check, HSE06 relaxed each state again in a cell of twice the area, without that search. A layer's band edges are calculated apart, in the same functional on a k-mesh, and lined up by the potential at its inner atoms. They are the bulk material's, and lack a thin layer's confinement, though a monolayer's are those of the lone sheet. A crystal's have r²SCAN's shift from spin–orbit coupling, which nothing else has, and a glass's lie in the tails of its bands. No energy has vibrations or temperature.", "known_errors": "Against 10 measured levels of dangling bonds at Si and SiC under SiO₂, HSE06 was 0.58 eV off on average (28% of the gap). That failed our check, as it did no better between like cases than predicting no change. On Si its +1/0 levels were on average 0.31 eV too low (28%), and its 0/−1 levels 0.13 eV too high (12%). On SiC those of a C adatom over a second-layer C, which may not be the measured centre, were 2.01 eV too high (62%). Against 46 measured levels of main-group defects in bulk crystals, placed in the middle of such stacks' channels, HSE06 gave a value for 43, and was 0.13 eV off on average (7% of the gap). That missed our marks, but beat predicting no change between like cases. Against 24 measured levels of transition metals placed likewise, HSE06 was 0.18 eV off on average (13% of the gap). That passed our check. Against 9 measured levels in insulators, which are less surely assigned, HSE06 gave a value for 7, and was 0.54 eV off on average (8% of the insulator's calculated gap), mostly too low. That missed our marks, but beat predicting no change between like cases. Against 36 measured valence offsets at insulators, HSE06 was 0.73 eV off on average (36% of their size), mostly too low. That missed our marks, but beat predicting no change between like cases. HSE06's isotropic hyperfine couplings were a median of 22% from 9 measured ones. That missed our marks, but beat predicting no change between like cases. A 4×4 k-mesh moved r²SCAN's formation energies of seven defects by up to 0.03 eV (about 1%) in a stack on Si that is 12 Å wide, and a Si vacancy's by 0.18 eV (about 5%) in one of 11 Å. The search for forms had one round unless the method says two, and it can miss a lower one, above all in a glass. After one round, a harder search put some charge over 0.1 eV lower in r²SCAN in 18 of 70 random defects, by 0.55 eV on average (19% of those formation energies) and up to 1.3. After two, a third round did so in 8 of 50 others, by 0.47 eV on average (23% of those formation energies) and up to 1.0. A state with fewer than two unpaired electrons had our DFT code's light search for lower electronic states, and its standard one lowered none of 180 such states. In 139 defects, VASP's r²SCAN levels on the same structures differed by 0.02 eV on average (0.8% of the first layer's HSE06 gap).", "notes": ["None of the other charges that were tried gave HSE06 a deep level in that range. This cell can't show a shallow level."], "conventions": "Edges, levels and orbitals count from each functional's own valence edge of amorphous InGaZn₄O₇, where that layer comes nearest to the defect. A formation energy has the Fermi level there, and exchanges atoms with hcp Zn. A solid element has its r²SCAN structure, a dense k-mesh, and no spin unless it's Cr, Mn, Fe, Co or Ni. A hybrid's energy for a metal is a doubtful zero, as the program often warned there of an unstable state, and its search lowered Co and Ni by 0.1 to 0.3 eV an atom. Atoms keep their numbers in the clean stack. The near atoms' places count from the defect's centre, with z across the layers. Each is at its periodic image nearest that, so a bond may cross the cell's edge. An IAO charge is an atom's charge in our DFT code's intrinsic atomic orbitals.", "band_edges_eV": {"HSE06": {"amorphous InGaZn₄O₇": {"valence": 0.0, "conduction": 2.47}, "amorphous HfO₂": {"valence": -0.04, "conduction": 5.52}}, "HISS": {"amorphous InGaZn₄O₇": {"valence": 0.0, "conduction": 3.4}, "amorphous HfO₂": {"valence": -0.05, "conduction": 6.31}}, "TASK": {"amorphous InGaZn₄O₇": {"valence": 0.0, "conduction": 2.25}, "amorphous HfO₂": {"valence": -0.21, "conduction": 5.11}}, "r²SCAN": {"amorphous InGaZn₄O₇": {"valence": 0.0, "conduction": 1.32}, "amorphous HfO₂": {"valence": -0.14, "conduction": 4.31}}}, "lowest held charges as the Fermi level rises through the gap of amorphous InGaZn₄O₇": {"HSE06": ["+2"], "HISS": ["+2"], "TASK": ["+2"], "r²SCAN": ["+2"]}, "charge_states": [{"charge": "+2", "formation_energy_eV": {"HSE06": -4.87, "HISS": -6.11, "r²SCAN": -3.22}, "in_HSE06": {"net_spin_moment_mu_B": 0, "atoms": [{"atom": "Zn264", "bonds_angstrom": {"O124": 1.928, "O79": 1.929, "O110": 1.953, "O67": 2.265, "Zn47": 2.648}, "iao_charge": 1.47}, {"atom": "In13", "bonds_angstrom": {"O121": 2.063, "O223": 2.097, "O128": 2.108, "O103": 2.203, "O73": 2.221}, "iao_charge": 1.09, "iao_charge_in_the_clean_stack": 1.08}, {"atom": "O208", "bonds_angstrom": {"Zn60": 1.981, "Zn43": 2.024, "Zn25": 2.082, "In19": 2.193}, "bond_angles_degrees": [87.8, 95.0, 96.8, 118.5, 125.9, 127.4], "iao_charge": -1.2, "iao_charge_in_the_clean_stack": -1.1}, {"atom": "Zn43", "bonds_angstrom": {"O140": 1.92, "O235": 1.99, "O208": 2.024, "O110": 2.255}, "bond_angles_degrees": [85.5, 101.6, 101.9, 113.1, 117.6, 131.2], "iao_charge": 1.48, "iao_charge_in_the_clean_stack": 1.48}, {"atom": "O79", "bonds_angstrom": {"Ga1": 1.854, "Ga4": 1.897, "Zn264": 1.929}, "bond_angles_degrees": [111.4, 113.5, 128.7], "iao_charge": -0.95, "iao_charge_in_the_clean_stack": -0.98}, {"atom": "Zn47", "bonds_angstrom": {"O100": 1.967, "O67": 2.018, "O118": 2.078, "O102": 2.082, "Zn264": 2.648}, "iao_charge": 1.48, "iao_charge_in_the_clean_stack": 1.5}, {"atom": "O124", "bonds_angstrom": {"Zn264": 1.928, "Zn59": 2.017, "In20": 2.183, "Zn40": 2.198}, "bond_angles_degrees": [82.7, 85.8, 97.0, 99.2, 156.9, 161.5], "iao_charge": -1.22, "iao_charge_in_the_clean_stack": -1.19}], "new_bonds_angstrom": {"Zn43–O208": 2.02, "Zn47–O118": 2.08, "Zn47–Zn264": 2.65, "Zn59–O122": 2.28, "O67–Zn264": 2.26, "O79–Zn264": 1.93, "O110–Zn264": 1.95, "O124–Zn264": 1.93}, "broken_bonds_angstrom": {"In13–O208": 3.07, "Zn43–O79": 3.38, "Zn47–O124": 2.74}, "largest_move_of_a_host_atom_angstrom": {"within 5 Å": 1.06, "beyond": 0.26}, "included_correction_for_periodic_images_eV": 0.17, "near_atoms_angstrom": {"Zn264": [0.0, 0.0, 0.0], "O124": [0.19, -0.89, 1.7], "O79": [-0.42, 1.87, -0.23], "O110": [1.35, -0.33, -1.37], "O67": [-1.42, -1.71, -0.42], "Zn47": [-2.42, -0.57, 0.91], "Zn40": [0.06, -2.7, 0.44], "O204": [-1.35, 0.56, -2.46], "Ga3": [0.19, -0.54, -2.81], "Zn59": [1.08, 0.62, 2.68], "O100": [-2.15, 1.16, 1.8], "Zn43": [2.86, 1.08, -0.47], "Ga4": [-1.03, 2.64, 1.4], "Ga1": [-0.87, 2.32, -1.97], "O140": [2.81, 0.58, 1.38], "Zn25": [2.83, -1.71, -1.05], "O132": [0.57, 2.48, 2.51], "O102": [-3.7, 0.14, -0.57], "O235": [2.58, 3.03, -0.76], "In20": [-0.18, -2.24, 3.38], "O208": [4.25, -0.19, -1.21], "O118": [-3.78, -2.0, 1.56], "O73": [-3.4, -1.3, -3.41], "O103": [3.59, -2.86, -2.48], "In19": [-5.33, -1.11, 0.19], "O128": [-4.64, -2.71, -1.25], "Zn60": [4.67, 0.84, -2.85], "O223": [4.92, -0.56, -4.31], "In13": [-5.42, -2.18, -3.14], "O121": [5.31, -3.68, -4.53]}}, "change of HSE06's formation energy in a cell of twice the area, eV": 0.08, "higher_forms_without_the_electronic_search": {"HSE06": [{"eV_higher": 0.23, "net_spin_moment_mu_B": 0, "new_bonds_angstrom": {"Zn47–O118": 2.04, "Zn47–Zn264": 2.53, "Zn59–O122": 2.26, "O67–Zn264": 2.04, "O79–Zn264": 1.97, "O110–Zn264": 2.01, "O124–Zn264": 1.96}, "broken_bonds_angstrom": {"Zn47–O124": 2.64}}], "r²SCAN": [{"eV_higher": 0.2, "net_spin_moment_mu_B": 0, "new_bonds_angstrom": {"Zn47–O118": 2.05, "Zn47–Zn264": 2.51, "Zn59–O122": 2.26, "O67–Zn264": 2.04, "O79–Zn264": 1.98, "O110–Zn264": 2.01, "O124–Zn264": 1.96}, "broken_bonds_angstrom": {"Ga3–O67": 3.21, "Zn47–O124": 2.55}}, {"eV_higher": 0.26, "net_spin_moment_mu_B": 0, "new_bonds_angstrom": {"Zn47–O118": 2.06, "Zn47–O230": 2.06, "Zn47–Zn264": 2.48, "O67–Zn264": 1.93, "O79–Zn264": 2.01, "O100–Zn264": 2.28, "O102–Zn264": 2.05, "O204–Zn264": 2.21}, "broken_bonds_angstrom": {"Ga3–O67": 3.07, "Zn47–O67": 2.61, "Zn47–O102": 3.25}}]}}], "charges_tried_and_not_held": {"HSE06": {"+1": "an electron lay in the stack's own empty states, wholly or in part"}, "r²SCAN": {"+1": "an electron lay in the stack's own empty states, wholly or in part", "0": "an electron lay in the stack's own empty states, wholly or in part"}}, "agreement_of_the_functionals": {"formation_energies_of_one_sign": "1 of 1"}, "run_times": ["r²SCAN relaxation in our DFT code, 6 runs (263 to 264 atoms): 108 to 944 s each on 16 vCPUs (AMD EPYC, AMD EPYC 9755).", "search of the defect's forms with the learned potential PET-MAD, 2 runs (264 atoms): 329 to 405 s each on 16 vCPUs (Intel Xeon).", "r²SCAN single point with a search for lower states in our DFT code (263 atoms): 173 s on 32 vCPUs (AMD EPYC).", "r²SCAN rough single points on the proposed forms in our DFT code, 6 runs (264 atoms): 178 to 289 s each on 16 vCPUs (AMD EPYC, AMD EPYC 9755, Intel Xeon).", "relaxations with a learned potential, and not DFT, 2 runs (264 atoms): 6 to 11 s each on one shared H100.", "r²SCAN relaxation in our DFT code, 7 runs (263 to 264 atoms): 17 to 28 s each on one H100.", "r²SCAN single point with a search for lower states in our DFT code (264 atoms): 18 s on one H100.", "HSE06 relaxation in our DFT code, 2 runs (263 to 526 atoms): 42 to 44 s each on one H200.", "HSE06 single point with a search for lower states in our DFT code (263 atoms): 1,211 s on 32 vCPUs (AMD EPYC).", "HSE06 relaxation in our DFT code, 4 runs (264 to 527 atoms): 26 to 68 s each on one H100.", "HSE06 single point with a search for lower states in our DFT code (264 atoms): 63 s on one H100.", "HISS single point with a search for lower states in our DFT code (264 atoms): 89 s on one H100.", "HISS single point with a search for lower states in our DFT code (263 atoms): 1,617 s on 32 vCPUs (AMD EPYC).", "TASK single point with a search for lower states in our DFT code (264 atoms): 22 s on one H100.", "TASK single point with a search for lower states in our DFT code (263 atoms): 174 s on 32 vCPUs (AMD EPYC)."]}